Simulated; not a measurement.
{"formula": "KYbP2O7·2H2O", "space_group": "P2_1/c", "property": "magnetic ground state among collinear orders", "method": {"name": "r²SCAN", "program": "dft", "known_error": "On compounds of Ce, Yb and the actinides in our tests, it told rightly whether a magnet has a net moment or is an antiferromagnet in 29 of 41, and gave moments to 30 of 43 that have no magnetic order. Its competing phases and elements may have used any of our builds. Put on one zero, their energies agreed within 0.13 meV per atom in nine of ten, but about one magnetic run in fifty ended in another state."}, "notes": ["The moments are spins alone, and a site's is that within a sphere whose radius is about 0.4 of its atom's shortest bond.", "The values with spin–orbit coupling rest on a further run, with no atom moved and the spins started along c. All the others leave it out.", "r²SCAN binds trivalent Yb too weakly, by about 0.6 eV for each Yb atom beyond its usual error, and divalent YbCl₂ by 0.4, in our tests against measurement. It also puts Yb's filled 4f levels too high, which narrows the gap of a compound of divalent Yb or closes it.", "Beside the open 4f shell of trivalent Ce, Eu or Yb, the gap in r²SCAN usually opens at the 4f levels, and was 4 to 8 times too narrow in our tests on five oxides.", "With spin–orbit coupling a gap in r²SCAN is usually too narrow, so it needn't be nearer the real one than the gap without."], "caution": "Some of these results are doubtful; see the notes after them.", "structure": {"cell": {"a": 7.69, "b": 10.395, "c": 9.996, "beta": 93.02}, "sites": [["K", "4e", 0.2469, 0.2197, 0.349], ["Yb", "4e", 0.2502, 0.6204, 0.1711], ["H", "4e", 0.0339, 0.1888, 0.0368], ["H", "4e", 0.2137, 0.4956, 0.4549], ["H", "4e", 0.0735, 0.0749, 0.1309], ["H", "4e", 0.3464, -0.1122, 0.9599], ["P", "4e", 0.1043, 0.6052, 0.8336], ["P", "4e", 0.4663, 0.6481, 0.8746], ["O", "4e", 0.002, 0.5101, 0.2144], ["O", "4e", 0.0871, 0.7161, 0.7349], ["O", "4e", 0.0767, 0.6461, 0.9769], ["O", "4e", 0.1218, 0.1229, 0.0572], ["O", "4e", 0.2799, 0.555, 0.4006], ["O", "4e", 0.3042, 0.5531, 0.8308], ["O", "4e", 0.3701, 0.0691, 0.637], ["O", "4e", 0.4368, 0.6907, 0.0171], ["O", "4e", 0.4569, 0.74, 0.2778]], "relaxed_in": "r²SCAN", "starting_structure": "a calculated one from the Materials Project"}, "values": {"magnetic_order": "ferromagnetic", "kind_of_order_is_decided_in_this_method": false, "net_moment_μB_per_formula_unit": 1.0, "magnetisation_T": 0.058, "site_moments_μB": {"Yb": 0.96}, "with_spin_orbit": {"sizes_of_spin_moments_μB": {"Yb": 0.88}, "net_spin_moment_μB_per_formula_unit": 0.92}, "without_it_on_the_same_k_points": {"sizes_of_spin_moments_μB": {"Yb": 0.96}, "net_spin_moment_μB_per_formula_unit": 1.0}, "list_of_orders": [{"order": "spins opposed in all of the Yb–Yb pairs at 5.60 Å, all at 5.68 Å and all at 5.84 Å", "energy_meV_per_magnetic_atom": -0.1}, {"order": "spins opposed in all of the Yb–Yb pairs at 5.60 Å, half at 5.68 Å and all at 5.84 Å", "energy_meV_per_magnetic_atom": -0.1}, {"order": "spins opposed in all of the Yb–Yb pairs at 5.60 Å, none at 5.68 Å and all at 5.84 Å", "energy_meV_per_magnetic_atom": 0.0}, {"order": "spins opposed in all of the Yb–Yb pairs at 5.60 Å, all at 5.68 Å and none at 5.84 Å", "energy_meV_per_magnetic_atom": 0.0}, {"order": "parallel spins", "energy_meV_per_magnetic_atom": 0}]}, "ground_state": {"method": "r²SCAN", "program": "dft", "energy_above_hull_meV_per_atom": 16}, "notes_on_the_results": {"notes": ["By their coarse meshes of k-points, the list's energies can be several meV off.", "The lowest orders that were compared lie within 1 meV per magnetic atom of each other, so in this method the crystal would order only below about 10 K, if at all, unless other pairs of spins couple more strongly.", "The magnetic order is undecided, since the lowest states are too close to rank with confidence. One of them has opposed spins and no net moment, and the values are for another.", "No state is clearly lower than this one, of those found from 14 collinear starts. The list's distances and energies, per Yb, are from rougher runs with fewer k-points, on the structure relaxed from parallel spins. With the full k-points, and relaxed only where that promised a gain, the best other state lies 0.1 meV per Yb lower. That is so slight that parallel spins are shown by convention. The gap depends on the order: in r²SCAN and on the same k-points, another state, with opposed spins and no net moment, has a gap that is 0.07 eV wider. The list leaves out further states, from 0.0 up.", "The ground state's band edges weren't searched for again with spin–orbit coupling, so its gap with that may be too wide."]}}